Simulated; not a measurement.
{"property": "core-level binding energies and their shifts (XPS)", "surface": "TiN(111), with a full layer of O in the places of the next N, and H on one O in three", "species": "butanal (butanal), after a reaction on the surface. It has become C4H9O2 (with OH from the slab, bonded to the surface's Ti). Within the slab 3 Ti–O bonds opened.", "structure_from": "r²SCAN+rVV10 in our DFT code relaxed it, after a search with a learned potential. That search was for the whole adsorbate and met this product on the way, so other products may lie lower, and the barrier to it wasn't calculated. In that functional it lies at -0.84 eV from the clean slab and the free adsorbate.", "series": ["Core levels of the products of the adsorption of aldehydes and ketones on TiN(111), with a full layer of O in the places of the next N, and H on one O in three, changing the groups on the carbonyl", "Core levels of the products of the adsorption of butanal on the metals, nitrides and oxides that meet in selective deposition, changing the surface", "Core levels of the products of the adsorption of butanal on TiN(111), changing how the surface is ended"], "slab": "The slab was cut from the bulk crystal, with 7 atomic layers, of which 4 are Ti. The lowest 3 are held at the bulk's places. A held layer of O covers its back. Here its cell has 48 Ti, 36 N, 25 O, 12 H and 4 C in all, on 0.93 nm², which makes 1.08 of the added species per nm². The full, ordered layer is an idealised ending.", "definition": "A binding energy is the energy that takes one electron out of that atom's core shell, with the other electrons relaxed and the nuclei held, as in the main line of an X-ray photoelectron spectrum (XPS). It counts from the Fermi level. For a shift from a gas, the clean face's work function is added. A shift is this line less the other, so that a positive one is a higher binding energy. Its initial-state part is the change in the depth of the shell's Kohn–Sham level without a hole, and its final-state part is the rest, which is negative where the hole is better screened. Satellites, multiplets and vibrations are left out.", "method": "Plane-wave PAW DFT in VASP 6.6.1, in r²SCAN, RPBE and PBEsol, all on that one structure, with a cutoff of 450 eV, real-space projectors, Gaussian smearing of 0.15 eV, a shifted 3×3 mesh, and the Coulomb kernel cut off across the vacuum. The PAW files are Ti_sv, N_GW, O, H and C. Each energy is the difference of two self-consistent total energies, with and without the hole (ΔSCF). The hole is spherical and has no spin, and the rest of the core is frozen. The runs have no spin. The electron goes to the Fermi level. Our own classical correction, for a charge and its mirror image with the calculated dipole, takes out the repulsion of the hole's periodic images. Charges are Bader's, from critic2, and count the hole's own. They're only a rough guide to a shift, since a hole makes its atom's basin swell, and the border between two atoms of one element moves easily. So a species' gain of Bader electrons overstates what the hole draws from the slab, most of all where its atom is bonded to the surface. A bond here is a distance within about 0.4 Å of the sum of two covalent radii.", "scale": "The calculation gives only differences, so each functional is made to match one measured line of each element, which no shift depends on: O 1s at 539.9 eV in H2O gas (as given by Ozaki et al., 2016); C 1s at 290.84 eV in CH4 gas (as given by Wang and Chong, 2025); Ti 2p3/2 at 453.8 eV from the Fermi level in titanium (as given by the X-Ray Data Booklet); N 1s at 405.52 eV in NH3 gas (as given by Jana and Herbert, 2023).", "known_errors": "Our lab check was on faces of metals, clean and with atoms or small molecules. r²SCAN missed 19 measured shifts of the substrate's own top atoms by 0.07 eV on average, or 20% of their mean size (RPBE by 0.06 eV and PBEsol by 0.06 eV), and by 0.1 at most, and had the right sign in 15 of the 15 of 0.2 eV or more. It missed 34 binding energies by 0.20 eV on average, or 0.05% (RPBE by 0.26 eV and PBEsol by 0.27 eV), and by 0.7 at most. In a change of those from one species or surface to another it missed by 0.29 eV, or 23% of the changes' mean size. That met our own marks. It had no case like this one, with such a species on this sort of substrate, so these values' errors may be larger. The scale of Ti is set in a metallic crystal, and carries over to other materials less well. On such scales r²SCAN's binding energies of gases were off from measurements by -0.1 to +0.1 eV for Sn, -1.2 to -0.3 eV for Ti, -1.1 to -0.3 eV for Cr, +0.3 to +0.4 eV for Fe and +0.2 to +0.9 eV for Co (at most 0.3%), and no other element was tested. A distance between such a line and another element's has that error too, and shifts between like compounds should be surer. On the molecules by which we chose the PAW files, r²SCAN's shifts differed on average from those of all-electron PySCF, whose whole core relaxes, by 0.03 eV for O (2%; 8 molecules; 0.05 eV in the final-state part alone), 0.05 eV for C (1%; 10 molecules; 0.03 eV in the final-state part alone), 0.09 eV for Ti (3%; 3 molecules; 0.10 eV in the final-state part alone) and 0.04 eV for N (1%; 8 molecules; 0.02 eV in the final-state part alone). In tests on Al, Cu or Ru, a line moved by 0.02 eV on average and 0.07 at most with the holes twice as far apart, at the same coverage (6 holes, in PBEsol); by 0.01 eV on average and 0.02 at most with a finer k-mesh (6 holes, in PBEsol); by 0.04 eV on average and 0.14 at most with a cutoff of 600 eV and exact projectors (6 holes, in r²SCAN). At the top of a tall species the holes' distance moved one by 0.11 eV. No thicker slab of a metal was tested. No shift of a surface species from a free molecule was checked against measurements, and such a one also has the error of the face's vacuum level. The lines are for this coverage, and include the field of the species in the other cells. In three PBEsol tests outside metals, a quarter of the coverage moved a line by 0.14 to 0.37 eV, or 14 to 27% of the species' change to the vacuum level. A line also depends on its structure: bonds 0.02 Å shorter moved one molecule's Hf 4f by 0.22 eV.", "substrate": {"about": "Its own lines are of a hole in a supercell of 128 atoms of the bulk crystal, at the slab's calculated lattice. The scales' crystals have lattices of their own, so even a pure metal's line can differ a little from the one that sets its scale.", "binding_energy_eV": {"Ti 2p3/2": {"r²SCAN": 454.73, "RPBE": 454.75, "PBEsol": 454.76}, "N 1s": {"r²SCAN": 397.22, "RPBE": 397.22, "PBEsol": 397.43}}, "clean_face's_work_function_eV": {"r²SCAN": 3.48, "RPBE": 3.35, "PBEsol": 3.56}, "work_function_with_the_species_in_r²SCAN_eV": 3.83}, "lines": [{"line": "O 1s", "atom": "O1", "which_is": "O in C4H8O, bonded to C, and to 3 Ti of the surface", "atoms_like_it_with_itself": 1, "bond_lengths_ang": {"C": [1.51], "surface Ti": [2.13, 2.14, 2.15]}, "height_over_the_clean_face's_outermost_heavy_atom_ang": 0.1, "binding_energy_eV": {"r²SCAN": 531.7, "RPBE": 531.56, "PBEsol": 531.74}, "shifts": [{"from": "free butanal's O bonded to C", "eV": {"r²SCAN": -3.02, "RPBE": -3.24, "PBEsol": -2.99}, "initial-state_part_in_r²SCAN_eV": 0.42, "final-state_part_in_r²SCAN_eV": -3.44}], "in_r²SCAN": {"bader_charge_without_and_with_the_hole_e": [-1.22, -0.77], "species'_gain_of_bader_electrons_with_the_hole": 0.45, "correction_for_the_hole's_images_already_included_eV": -0.03}}, {"line": "C 1s", "atom": "C2", "which_is": "C in C4H8O, bonded to H, C and O, and to O of the surface", "atoms_like_it_with_itself": 1, "bond_lengths_ang": {"H": [1.09], "C": [1.51], "O": [1.51], "surface O": [1.37]}, "height_over_the_clean_face's_outermost_heavy_atom_ang": 1.5, "binding_energy_eV": {"r²SCAN": 287.59, "RPBE": 287.43, "PBEsol": 287.46}, "shifts": [{"from": "free butanal's C bonded to H, O and C", "eV": {"r²SCAN": -2.58, "RPBE": -2.66, "PBEsol": -2.57}, "initial-state_part_in_r²SCAN_eV": 0.08, "final-state_part_in_r²SCAN_eV": -2.66}], "in_r²SCAN": {"bader_charge_without_and_with_the_hole_e": [0.93, -0.13], "species'_gain_of_bader_electrons_with_the_hole": 0.92, "correction_for_the_hole's_images_already_included_eV": -0.08}}, {"line": "C 1s", "atom": "C3", "which_is": "C in C4H8O, bonded to 2 H and 2 C", "atoms_like_it_with_itself": 2, "bond_lengths_ang": {"H": [1.09, 1.09], "C": [1.52, 1.53]}, "height_over_the_clean_face's_outermost_heavy_atom_ang": 2.7, "doubt": "With a hole in every cell the work function is under 2 eV, so the species probably draws too many electrons. In one such test, putting the holes twice as far apart cut those by 30%, and the line by 0.11 eV.", "binding_energy_eV": {"r²SCAN": 285.03, "RPBE": 285.17, "PBEsol": 285.05}, "shifts": [{"from": "free butanal's C bonded to 2 H and 2 C (the one at 290.87 eV in r²SCAN, 1.52 and 1.52 Å from its heavy neighbours)", "eV": {"r²SCAN": -2.37, "RPBE": -2.31, "PBEsol": -2.33}, "initial-state_part_in_r²SCAN_eV": -0.86, "final-state_part_in_r²SCAN_eV": -1.51}], "in_r²SCAN": {"bader_charge_without_and_with_the_hole_e": [0.07, -1.06], "species'_gain_of_bader_electrons_with_the_hole": 0.21, "range_of_the_like_atoms'_initial-state_shifts_from_this_one_eV": [0.0, 0.24], "correction_for_the_hole's_images_already_included_eV": -0.37}}, {"line": "C 1s", "atom": "C4", "which_is": "C in C4H8O, bonded to 3 H and C", "atoms_like_it_with_itself": 1, "bond_lengths_ang": {"H": [1.09, 1.09, 1.09], "C": [1.52]}, "height_over_the_clean_face's_outermost_heavy_atom_ang": 3.2, "doubt": "With a hole in every cell the work function is under 2 eV, so the species probably draws too many electrons. In one such test, putting the holes twice as far apart cut those by 30%, and the line by 0.11 eV.", "binding_energy_eV": {"r²SCAN": 285.62, "RPBE": 285.53, "PBEsol": 285.48}, "shifts": [{"from": "free butanal's C bonded to 3 H and C", "eV": {"r²SCAN": -1.69, "RPBE": -1.86, "PBEsol": -1.78}, "initial-state_part_in_r²SCAN_eV": -0.56, "final-state_part_in_r²SCAN_eV": -1.13}], "in_r²SCAN": {"bader_charge_without_and_with_the_hole_e": [-0.04, -1.13], "species'_gain_of_bader_electrons_with_the_hole": 0.39, "correction_for_the_hole's_images_already_included_eV": -0.18}}, {"line": "Ti 2p3/2", "atom": "Ti5", "which_is": "surface Ti bonded to 2 O and 3 N, and to O of the species", "atoms_like_it_with_itself": 3, "bond_lengths_ang": {"O": [1.97, 2.01], "N": [2.06, 2.1, 2.12], "species O": [2.14]}, "height_over_the_clean_face's_outermost_heavy_atom_ang": -1.1, "binding_energy_eV": {"r²SCAN": 454.99, "RPBE": 454.98, "PBEsol": 454.98}, "shifts": [{"from": "the substrate's own line", "eV": {"r²SCAN": 0.26, "RPBE": 0.22, "PBEsol": 0.22}, "initial-state_part_in_r²SCAN_eV": 0.39, "final-state_part_in_r²SCAN_eV": -0.13}], "in_r²SCAN": {"bader_charge_without_and_with_the_hole_e": [1.94, 1.56], "range_of_the_like_atoms'_initial-state_shifts_from_this_one_eV": [-0.02, 0.11], "correction_for_the_hole's_images_already_included_eV": 0.0}}, {"line": "O 1s", "atom": "O6", "which_is": "surface O bonded to H, and to C of the species", "atoms_like_it_with_itself": 1, "bond_lengths_ang": {"H": [0.97], "species C": [1.37]}, "hydrogen_bonds": ["donated to O, 1.96 Å from the H"], "height_over_the_clean_face's_outermost_heavy_atom_ang": 2.0, "doubt": "With a hole in every cell the work function is under 2 eV, so the species probably draws too many electrons. In one such test, putting the holes twice as far apart cut those by 30%, and the line by 0.11 eV.", "binding_energy_eV": {"r²SCAN": 533.01, "RPBE": 532.95, "PBEsol": 532.93}, "in_r²SCAN": {"bader_charge_without_and_with_the_hole_e": [-1.21, -0.74], "correction_for_the_hole's_images_already_included_eV": -0.14}}], "agreement_of_the_functionals": {"shifts_whose_sign_they_agree_on": 5, "shifts_whose_sign_they_disagree_on": 0, "their_mean_span": "0.12 eV, or 6% of the shifts' mean size"}, "clean_face's_top_atoms'_binding_energies_in_r²SCAN_eV": ["O bonded to H and 3 Ti, 0.0 Å deep: 532.67", "Ti bonded to 3 O and 3 N, 1.1 Å deep: 455.04", "O bonded to 3 Ti, 0.1 Å deep: 530.14", "Ti bonded to 6 N, 3.6 Å deep: 454.60"], "structure": {"about": "In Å, with z along the outward normal. The atoms with lines are numbered, and the rest of the species and the slab's nearest atoms follow.", "cell_ang": [[10.347, 0.0, 0.0], [-5.174, 8.961, 0.0], [0.0, 0.0, 24.0]], "atoms": ["O1 0.00 0.00 0.00", "C2 -0.29 -0.25 1.46", "C3 1.15 1.52 2.64", "C4 1.14 2.97 3.10", "Ti5 0.93 -1.51 -1.21", "O6 0.60 -1.17 1.96", "C -0.24 1.03 2.26", "H 2.14 3.31 3.38", "H 0.49 3.11 3.98", "H 0.75 3.62 2.31", "H 1.82 1.42 1.78", "H 1.57 0.87 3.42", "H -0.78 1.80 1.70", "H -0.83 0.85 3.17", "H -1.31 -0.65 1.43", "H 0.43 -2.01 1.50", "O 2.63 -1.49 -0.21", "O 0.03 -2.97 -0.16", "N 1.76 -2.98 -2.39", "N 1.74 0.02 -2.39", "N -0.83 -1.47 -2.40", "Ti -1.75 0.02 -1.22", "Ti 0.92 1.55 -1.17", "O 2.63 1.51 -0.21", "O -2.56 -1.49 -0.20", "O 0.03 3.00 -0.20", "H -2.58 -4.50 0.89", "O -2.56 1.50 -0.19", "Ti 3.40 0.01 -1.21", "Ti 2.61 -1.48 -3.62", "N -0.82 1.50 -2.39", "Ti 3.52 -2.90 -1.21", "Ti -1.66 -2.91 -1.21", "Ti 0.81 -4.46 -1.21", "Ti 0.03 -2.98 -3.62", "Ti 0.03 0.02 -3.61", "O -2.56 -4.48 -0.07", "Ti -1.66 2.94 -1.22", "H -2.54 4.49 0.89"]}, "run_times": ["the ground state of a slab in VASP, in PBEsol and then RPBE and then r²SCAN (125 atoms): 3,771 s on 16 vCPUs (AMD EPYC).", "a core hole of a slab in VASP, in PBEsol and then RPBE and then r²SCAN, 6 runs (125 atoms): 2,862 to 7,279 s each on 16 vCPUs (AMD EPYC, Intel Xeon)."]}